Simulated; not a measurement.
{"material": "amorphous HfZnO₃ on 4H-SiC", "family": "amorphous insulators on GaN and silicon carbide", "design": {"channel": "4H-SiC", "host": "Hf", "guest": "Zn", "share": 0.5, "nitrogen": 0}, "what": "one periodic stack of amorphous HfZnO₃ and 4H-SiC(0001), with two interfaces", "formula": "Hf21Zn21C120H24O75Si120", "method": "Quenched from the melt with the learned potential PET-MAD, and partly relaxed in r²SCAN with the channel's inner planes held. The barriers use this stack's line-up, HSE06 edges for the channel, and dielectric-dependent PBE0 edges for the vibrating glass. The channel is two mirrored halves, whose backs are capped with hydrogen and face each other across a gap.", "check_against_measurements": {"summary": "Barriers for holes were compared with 18 photoemission values from three groups, mostly of simple oxides on GaN. A change of insulator within one group's values was 0.63 eV off, against 1.03 eV for predicting no change, but among the metal oxides alone it was hardly better than predicting no change. Barriers for electrons failed the same check (1.6 eV off, no better than no change), and oxynitrides, the interface's own dipole and the other properties are unchecked.", "properties": {"barrier for holes": {"bar": "missed, with an error in a change of 0.63 eV, where 0.5 was allowed and predicting no change gives 1.03", "least_change_taken_as_resolved": "0.65 eV"}}, "failed": {"barrier for electrons": "an error in a change of 1.63 eV, against a bar of 0.50 and 1.60 for predicting no change"}}, "known_limit": "Against 12 measured cases on GaN and SiC, ten of this method's conduction edges were within about 0.8 eV, as often high as low. MgO's was about 3 eV too low, and that of an oxide of Al and Ti 1.5 eV too high. So a change in the barrier for electrons between insulators was no better than predicting none.", "caveats": ["By our own rule, a cell is partly crystallised if its cations' strongest Bragg peak is over half a perfect crystal's. Glassy ones have 0.15 to 0.4 of it, and some lie between.", "The hybrid's gaps of these glasses can miss those of real films by about 2 eV either way. Silica's is 9.9 eV against a measured 8.9 (Afanas'ev and Stesmans, 2000), and MgO's barriers on GaN are 2.3 eV for holes and 0.1 for electrons, against a measured 1.2 and 2.8 (Supardan and colleagues, 2019)."], "against_photoemission": "This very pair wasn't compared. In the check's Al₂Hf₂O₇ on 4H-SiC, the insulator's conduction edge over the channel's valence edge is 0.24 eV below one group's measured value, and the barrier for holes is 1.01 eV above one group's measured value. In the check's HfO₂ on 4H-SiC, the insulator's conduction edge over the channel's valence edge is 0.23 eV above one group's measured value, and the barrier for holes is 0.57 eV above one group's measured value. This design may miss by another amount.", "quench_ps": 13.8, "partly_crystallised": false, "strongest_bragg_peak_of_the_cations": 0.227, "barriers_ev": {"electrons": -0.182, "holes": 2.054}, "r2scan_gap_at_one_k_point_ev": 2.521, "largest_force_left_ev_angstrom": 0.108, "structure_from_learned_potential": {"lattice_angstrom": [[9.228, 5.328, 0.0], [-9.228, 5.328, 0.0], [0.0, 0.0, 45.378]], "sites_fractional": [["Si", 0.9975, 0.5005, 0.6055], ["Si", 0.1638, 0.8333, 0.6046], ["Si", 0.9986, 0.0014, 0.6038], ["Si", 0.1653, 0.3353, 0.6033], ["Si", 0.3332, 0.6692, 0.6039], ["Si", 0.3285, 0.169, 0.6031], ["Si", 0.4973, 0.5027, 0.6037], ["Si", 0.663, 0.8349, 0.6044], ["Si", 0.4991, 0.0003, 0.6045], ["Si", 0.665, 0.3337, 0.6043], ["Si", 0.8318, 0.6673, 0.6047], ["Si", 0.8318, 0.1686, 0.6046], ["C", 0.1638, 0.6663, 0.5911], ["C", 0.3307, 0.0009, 0.5908], ["C", 0.1636, 0.1676, 0.5893], ["C", 0.3324, 0.5019, 0.5896], ["C", 0.499, 0.8349, 0.5896], ["C", 0.4992, 0.3353, 0.5906], ["C", 0.6658, 0.6687, 0.5907], ["C", 0.8309, 0.0014, 0.5909], ["C", 0.6663, 0.1688, 0.5904], ["C", 0.8317, 0.5004, 0.5907], ["C", 0.9977, 0.8334, 0.5904], ["C", 0.9976, 0.3351, 0.5908], ["Si", 0.1659, 0.6664, 0.549], ["Si", 0.3326, 0.9998, 0.5488], ["Si", 0.1661, 0.1666, 0.5482], ["Si", 0.3334, 0.5005, 0.5483], ["Si", 0.5, 0.8337, 0.5485], ["Si", 0.5001, 0.3337, 0.5486], ["Si", 0.6666, 0.6671, 0.5487], ["Si", 0.8327, 0.0003, 0.5488], ["Si", 0.6668, 0.1671, 0.5487], ["Si", 0.8332, 0.4999, 0.5488], ["Si", 0.9996, 0.8332, 0.5487], ["Si", 0.9993, 0.3338, 0.5488], ["C", 0.1667, 0.5, 0.5347], ["C", 0.3333, 0.8333, 0.5347], ["C", 0.1667, 1.0, 0.5347], ["C", 0.3333, 0.3333, 0.5347], ["C", 0.5, 0.6667, 0.5347], ["C", 0.5, 0.1667, 0.5347], ["C", 0.6667, 0.5, 0.5347], ["C", 0.8333, 0.8333, 0.5347], ["C", 0.6667, 1.0, 0.5347], ["C", 0.8333, 0.3333, 0.5347], ["C", 0.0, 0.6667, 0.5347], ["C", 0.0, 0.1667, 0.5347], ["Si", 0.1667, 0.5, 0.4929], ["Si", 0.3333, 0.8333, 0.4929], ["Si", 0.1667, 1.0, 0.4929], ["Si", 0.3333, 0.3333, 0.4929], ["Si", 0.5, 0.6667, 0.4929], ["Si", 0.5, 0.1667, 0.4929], ["Si", 0.6667, 0.5, 0.4929], ["Si", 0.8333, 0.8333, 0.4929], ["Si", 0.6667, 1.0, 0.4929], ["Si", 0.8333, 0.3333, 0.4929], ["Si", 0.0, 0.6667, 0.4929], ["Si", 0.0, 0.1667, 0.4929], ["C", 0.1667, 0.6667, 0.479], ["C", 0.3333, 0.0, 0.479], ["C", 0.1667, 0.1667, 0.479], ["C", 0.3333, 0.5, 0.479], ["C", 0.5, 0.8333, 0.479], ["C", 0.5, 0.3333, 0.479], ["C", 0.6667, 0.6667, 0.479], ["C", 0.8333, 0.0, 0.479], ["C", 0.6667, 0.1667, 0.479], ["C", 0.8333, 0.5, 0.479], ["C", 0.0, 0.8333, 0.479], ["C", 0.0, 0.3333, 0.479], ["Si", 0.1667, 0.6667, 0.4374], ["Si", 0.3333, 0.0, 0.4374], ["Si", 0.1667, 0.1667, 0.4374], ["Si", 0.3333, 0.5, 0.4374], ["Si", 0.5, 0.8333, 0.4374], ["Si", 0.5, 0.3333, 0.4374], ["Si", 0.6667, 0.6667, 0.4374], ["Si", 0.8333, 0.0, 0.4374], ["Si", 0.6667, 0.1667, 0.4374], ["Si", 0.8333, 0.5, 0.4374], ["Si", 0.0, 0.8333, 0.4374], ["Si", 0.0, 0.3333, 0.4374], ["C", 1.0, 0.5, 0.4237], ["C", 0.1667, 0.8333, 0.4237], ["C", 0.0, 0.0, 0.4237], ["C", 0.1667, 0.3333, 0.4237], ["C", 0.3333, 0.6667, 0.4237], ["C", 0.3333, 0.1667, 0.4237], ["C", 0.5, 0.5, 0.4237], ["C", 0.6667, 0.8333, 0.4237], ["C", 0.5, 1.0, 0.4237], ["C", 0.6667, 0.3333, 0.4237], ["C", 0.8333, 0.6667, 0.4237], ["C", 0.8333, 0.1667, 0.4237], ["Si", 1.0, 0.5, 0.382], ["Si", 0.1667, 0.8333, 0.382], ["Si", 0.0, 0.0, 0.382], ["Si", 0.1667, 0.3333, 0.382], ["Si", 0.3333, 0.6667, 0.382], ["Si", 0.3333, 0.1667, 0.382], ["Si", 0.5, 0.5, 0.382], ["Si", 0.6667, 0.8333, 0.382], ["Si", 0.5, 1.0, 0.382], ["Si", 0.6667, 0.3333, 0.382], ["Si", 0.8333, 0.6667, 0.382], ["Si", 0.8333, 0.1667, 0.382], ["C", 0.1667, 0.6667, 0.3681], ["C", 0.3333, 0.0, 0.3681], ["C", 0.1667, 0.1667, 0.3681], ["C", 0.3333, 0.5, 0.3681], ["C", 0.5, 0.8333, 0.3681], ["C", 0.5, 0.3333, 0.3681], ["C", 0.6667, 0.6667, 0.3681], ["C", 0.8333, 0.0, 0.3681], ["C", 0.6667, 0.1667, 0.3681], ["C", 0.8333, 0.5, 0.3681], ["C", 0.0, 0.8333, 0.3681], ["C", 0.0, 0.3333, 0.3681], ["H", 0.1667, 0.6667, 0.3445], ["H", 0.3333, 0.0, 0.3445], ["H", 0.1667, 0.1667, 0.3445], ["H", 0.3333, 0.5, 0.3445], ["H", 0.5, 0.8333, 0.3445], ["H", 0.5, 0.3333, 0.3445], ["H", 0.6667, 0.6667, 0.3445], ["H", 0.8333, 0.0, 0.3445], ["H", 0.6667, 0.1667, 0.3445], ["H", 0.8333, 0.5, 0.3445], ["H", 0.0, 0.8333, 0.3445], ["H", 0.0, 0.3333, 0.3445], ["Si", 0.0044, 0.5028, 0.9992], ["Si", 0.1698, 0.8367, 0.9993], ["Si", 0.0022, 0.0029, 0.0018], ["Si", 0.1693, 0.3352, 0.0013], ["Si", 0.3371, 0.6709, 0.9975], ["Si", 0.3298, 0.1663, 0.0004], ["Si", 0.5035, 0.5012, 0.9989], ["Si", 0.6669, 0.8353, 0.9995], ["Si", 0.5013, 0.0047, 0.9984], ["Si", 0.6683, 0.3361, 0.9994], ["Si", 0.8407, 0.672, 0.9995], ["Si", 0.8373, 0.1708, 0.9998], ["C", 0.1705, 0.6693, 0.0126], ["C", 0.3355, 0.0014, 0.0137], ["C", 0.1668, 0.1689, 0.0152], ["C", 0.3376, 0.5045, 0.0127], ["C", 0.5013, 0.8367, 0.0123], ["C", 0.5012, 0.3347, 0.0133], ["C", 0.6707, 0.6697, 0.013], ["C", 0.8327, 0.0015, 0.0135], ["C", 0.6689, 0.1692, 0.013], ["C", 0.8364, 0.5029, 0.0127], ["C", 0.0035, 0.836, 0.0142], ["C", 0.002, 0.3362, 0.0143], ["Si", 0.1677, 0.667, 0.0548], ["Si", 0.3339, 0.0, 0.0552], ["Si", 0.1668, 0.1671, 0.0561], ["Si", 0.3343, 0.5012, 0.0549], ["Si", 0.4997, 0.8338, 0.0548], ["Si", 0.5003, 0.3336, 0.0551], ["Si", 0.6674, 0.6672, 0.0551], ["Si", 0.8327, 0.0002, 0.0554], ["Si", 0.6668, 0.167, 0.055], ["Si", 0.8338, 0.5004, 0.055], ["Si", 0.0007, 0.8335, 0.0556], ["Si", 0.0001, 0.3339, 0.0556], ["C", 0.1667, 0.5, 0.0692], ["C", 0.3333, 0.8333, 0.0692], ["C", 0.1667, 1.0, 0.0692], ["C", 0.3333, 0.3333, 0.0692], ["C", 0.5, 0.6667, 0.0692], ["C", 0.5, 0.1667, 0.0692], ["C", 0.6667, 0.5, 0.0692], ["C", 0.8333, 0.8333, 0.0692], ["C", 0.6667, 1.0, 0.0692], ["C", 0.8333, 0.3333, 0.0692], ["C", 0.0, 0.6667, 0.0692], ["C", 0.0, 0.1667, 0.0692], ["Si", 0.1667, 0.5, 0.111], ["Si", 0.3333, 0.8333, 0.111], ["Si", 0.1667, 1.0, 0.111], ["Si", 0.3333, 0.3333, 0.111], ["Si", 0.5, 0.6667, 0.111], ["Si", 0.5, 0.1667, 0.111], ["Si", 0.6667, 0.5, 0.111], ["Si", 0.8333, 0.8333, 0.111], ["Si", 0.6667, 1.0, 0.111], ["Si", 0.8333, 0.3333, 0.111], ["Si", 0.0, 0.6667, 0.111], ["Si", 0.0, 0.1667, 0.111], ["C", 0.1667, 0.6667, 0.1249], ["C", 0.3333, 0.0, 0.1249], ["C", 0.1667, 0.1667, 0.1249], ["C", 0.3333, 0.5, 0.1249], ["C", 0.5, 0.8333, 0.1249], ["C", 0.5, 0.3333, 0.1249], ["C", 0.6667, 0.6667, 0.1249], ["C", 0.8333, 0.0, 0.1249], ["C", 0.6667, 0.1667, 0.1249], ["C", 0.8333, 0.5, 0.1249], ["C", 0.0, 0.8333, 0.1249], ["C", 0.0, 0.3333, 0.1249], ["Si", 0.1667, 0.6667, 0.1665], ["Si", 0.3333, 0.0, 0.1665], ["Si", 0.1667, 0.1667, 0.1665], ["Si", 0.3333, 0.5, 0.1665], ["Si", 0.5, 0.8333, 0.1665], ["Si", 0.5, 0.3333, 0.1665], ["Si", 0.6667, 0.6667, 0.1665], ["Si", 0.8333, 0.0, 0.1665], ["Si", 0.6667, 0.1667, 0.1665], ["Si", 0.8333, 0.5, 0.1665], ["Si", 0.0, 0.8333, 0.1665], ["Si", 0.0, 0.3333, 0.1665], ["C", 1.0, 0.5, 0.1802], ["C", 0.1667, 0.8333, 0.1802], ["C", 0.0, 0.0, 0.1802], ["C", 0.1667, 0.3333, 0.1802], ["C", 0.3333, 0.6667, 0.1802], ["C", 0.3333, 0.1667, 0.1802], ["C", 0.5, 0.5, 0.1802], ["C", 0.6667, 0.8333, 0.1802], ["C", 0.5, 1.0, 0.1802], ["C", 0.6667, 0.3333, 0.1802], ["C", 0.8333, 0.6667, 0.1802], ["C", 0.8333, 0.1667, 0.1802], ["Si", 1.0, 0.5, 0.2219], ["Si", 0.1667, 0.8333, 0.2219], ["Si", 0.0, 0.0, 0.2219], ["Si", 0.1667, 0.3333, 0.2219], ["Si", 0.3333, 0.6667, 0.2219], ["Si", 0.3333, 0.1667, 0.2219], ["Si", 0.5, 0.5, 0.2219], ["Si", 0.6667, 0.8333, 0.2219], ["Si", 0.5, 1.0, 0.2219], ["Si", 0.6667, 0.3333, 0.2219], ["Si", 0.8333, 0.6667, 0.2219], ["Si", 0.8333, 0.1667, 0.2219], ["C", 0.1667, 0.6667, 0.2358], ["C", 0.3333, 0.0, 0.2358], ["C", 0.1667, 0.1667, 0.2358], ["C", 0.3333, 0.5, 0.2358], ["C", 0.5, 0.8333, 0.2358], ["C", 0.5, 0.3333, 0.2358], ["C", 0.6667, 0.6667, 0.2358], ["C", 0.8333, 0.0, 0.2358], ["C", 0.6667, 0.1667, 0.2358], ["C", 0.8333, 0.5, 0.2358], ["C", 0.0, 0.8333, 0.2358], ["C", 0.0, 0.3333, 0.2358], ["H", 0.1667, 0.6667, 0.2594], ["H", 0.3333, 0.0, 0.2594], ["H", 0.1667, 0.1667, 0.2594], ["H", 0.3333, 0.5, 0.2594], ["H", 0.5, 0.8333, 0.2594], ["H", 0.5, 0.3333, 0.2594], ["H", 0.6667, 0.6667, 0.2594], ["H", 0.8333, 0.0, 0.2594], ["H", 0.6667, 0.1667, 0.2594], ["H", 0.8333, 0.5, 0.2594], ["H", 0.0, 0.8333, 0.2594], ["H", 0.0, 0.3333, 0.2594], ["O", 0.1497, 0.8264, 0.6408], ["Zn", 0.4436, 0.9154, 0.7775], ["O", 0.8223, 0.3396, 0.9011], ["O", 0.0276, 0.2696, 0.7974], ["O", 0.1613, 0.694, 0.7033], ["O", 0.0937, 0.3579, 0.9119], ["O", 0.6299, 0.6712, 0.6919], ["O", 0.6648, 0.3318, 0.6416], ["O", 0.9971, 0.8437, 0.6902], ["O", 0.3179, 0.8307, 0.8473], ["O", 0.8204, 0.505, 0.6889], ["O", 0.1649, 0.333, 0.9653], ["O", 0.3929, 0.4071, 0.8639], ["Hf", 0.0147, 0.1735, 0.9375], ["O", 0.7753, 0.0626, 0.8532], ["Zn", 0.8391, 0.3483, 0.9432], ["O", 0.9518, 0.3657, 0.7054], ["O", 0.6605, 0.8367, 0.641], ["Hf", 0.9422, 0.2811, 0.8742], ["O", 0.0517, 0.9242, 0.749], ["O", 0.6133, 0.7756, 0.8421], ["Zn", 0.038, 0.1134, 0.8204], ["O", 0.2429, 0.7668, 0.7858], ["O", 0.5054, 0.0045, 0.6396], ["Zn", 0.4442, 0.1546, 0.8324], ["Zn", 0.9064, 0.7339, 0.754], ["Hf", 0.2282, 0.0504, 0.7727], ["Zn", 0.5021, 0.8592, 0.9384], ["O", 0.8283, 0.6557, 0.641], ["O", 0.0962, 0.8303, 0.8951], ["O", 0.7345, 0.6856, 0.7758], ["Hf", 0.7984, 0.1716, 0.8038], ["Hf", 0.7661, 0.8996, 0.8849], ["O", 0.8415, 0.3153, 0.8376], ["Hf", 0.7718, 0.7961, 0.816], ["O", 0.1064, 0.4913, 0.8574], ["O", 0.3794, 0.0185, 0.7489], ["Zn", 0.8384, 0.9937, 0.6609], ["O", 0.2709, 0.0765, 0.8581], ["Hf", 0.2966, 0.3321, 0.6703], ["O", 0.3155, 0.1582, 0.9653], ["Zn", 0.3253, 0.888, 0.7091], ["O", 0.8525, 0.1787, 0.9632], ["Hf", 0.6799, 0.675, 0.94], ["O", 0.8615, 0.8531, 0.9189], ["O", 0.4506, 0.4908, 0.7703], ["Zn", 0.143, 0.6607, 0.7516], ["Hf", 0.8015, 0.3676, 0.7402], ["O", 0.9981, 0.003, 0.6396], ["Zn", 0.6307, 0.2654, 0.8923], ["O", 0.8333, 0.9888, 0.8011], ["Hf", 0.2836, 0.2201, 0.8859], ["O", 0.3423, 0.6771, 0.9604], ["O", 0.4862, 0.3477, 0.6871], ["Zn", 0.0104, 0.0089, 0.7153], ["O", 0.1604, 0.8384, 0.9634], ["O", 0.8346, 0.1737, 0.6418], ["O", 0.5481, 0.128, 0.8619], ["O", 0.1849, 0.504, 0.7476], ["Hf", 0.0566, 0.8902, 0.9338], ["O", 0.8745, 0.0997, 0.9038], ["O", 0.5712, 0.8628, 0.7548], ["O", 0.6808, 0.544, 0.8262], ["Zn", 0.1583, 0.0109, 0.666], ["Hf", 0.6557, 0.5276, 0.6712], ["O", 0.2854, 0.5352, 0.8106], ["Hf", 0.4868, 0.7171, 0.6716], ["O", 0.428, 0.2307, 0.7973], ["O", 0.6548, 0.8258, 0.9621], ["O", 0.1709, 0.3382, 0.6387], ["O", 0.3449, 0.6775, 0.6393], ["Hf", 0.5439, 0.9466, 0.853], ["O", 0.0163, 0.6766, 0.8307], ["Zn", 0.1799, 0.5069, 0.9424], ["O", 0.1504, 0.1714, 0.6925], ["Hf", 0.2224, 0.3933, 0.7758], ["O", 0.5019, 0.0109, 0.9617], ["O", 0.4989, 0.8725, 0.698], ["O", 0.3373, 0.0514, 0.6907], ["O", 0.57, 0.8911, 0.8963], ["Zn", 0.1553, 0.4983, 0.7049], ["Hf", 0.0987, 0.8701, 0.853], ["Zn", 0.8393, 0.4875, 0.8266], ["O", 0.6689, 0.3325, 0.9629], ["O", 0.2176, 0.2155, 0.7594], ["Hf", 0.8292, 0.3235, 0.67], ["O", 0.0086, 0.4999, 0.963], ["Hf", 0.6736, 0.0175, 0.7234], ["O", 0.3281, 0.5195, 0.6888], ["Zn", 0.4636, 0.2045, 0.7189], ["O", 0.8286, 0.0068, 0.7034], ["O", 0.5757, 0.0243, 0.8092], ["Zn", 0.5751, 0.5728, 0.8599], ["Zn", 0.4808, 0.1833, 0.9463], ["O", 0.8984, 0.8586, 0.8534], ["O", 0.9835, 0.4961, 0.6426], ["O", 0.4972, 0.5073, 0.6403], ["Zn", 0.552, 0.6834, 0.7586], ["O", 0.003, 0.0089, 0.9658], ["O", 0.5216, 0.5131, 0.9628], ["Zn", 0.2389, 0.4238, 0.8475], ["O", 0.7605, 0.373, 0.7876], ["O", 0.851, 0.687, 0.9626], ["Hf", 0.014, 0.6897, 0.6729], ["O", 0.6122, 0.3661, 0.7425], ["Zn", 0.4764, 0.1425, 0.6593], ["Hf", 0.5917, 0.4252, 0.7845], ["O", 0.1128, 0.9815, 0.8108], ["O", 0.7712, 0.1725, 0.7568], ["O", 0.098, 0.2157, 0.8584], ["O", 0.1379, 0.098, 0.9166], ["O", 0.6312, 0.665, 0.8976], ["O", 0.9384, 0.5782, 0.7481], ["Hf", 0.1941, 0.6512, 0.826], ["O", 0.6732, 0.1969, 0.7028], ["O", 0.3239, 0.179, 0.6393], ["O", 0.4624, 0.2531, 0.9076]]}, "structure_after_r2scan": {"lattice_angstrom": [[9.228, 5.328, 0.0], [-9.228, 5.328, 0.0], [0.0, 0.0, 45.378]], "sites_fractional": [["Si", 0.9978, 0.5002, 0.6052], ["Si", 0.164, 0.8326, 0.6048], ["Si", 1.0, 0.0006, 0.6039], ["Si", 0.1649, 0.3347, 0.6029], ["Si", 0.3333, 0.669, 0.604], ["Si", 0.3294, 0.168, 0.6035], ["Si", 0.4984, 0.5033, 0.6038], ["Si", 0.6636, 0.8337, 0.6046], ["Si", 0.4992, 0.0014, 0.6052], ["Si", 0.6653, 0.3336, 0.6045], ["Si", 0.8318, 0.6665, 0.6049], ["Si", 0.8322, 0.1673, 0.6041], ["C", 0.1645, 0.6662, 0.5912], ["C", 0.3308, 0.0003, 0.591], ["C", 0.1644, 0.1673, 0.5894], ["C", 0.3328, 0.5019, 0.5898], ["C", 0.4996, 0.8354, 0.5903], ["C", 0.4992, 0.3352, 0.5909], ["C", 0.6663, 0.6683, 0.5908], ["C", 0.8316, 0.0001, 0.591], ["C", 0.6663, 0.1683, 0.5906], ["C", 0.8319, 0.5003, 0.5908], ["C", 0.998, 0.8326, 0.5906], ["C", 0.9976, 0.3346, 0.5905], ["Si", 0.166, 0.6663, 0.549], ["Si", 0.3326, 0.9996, 0.549], ["Si", 0.1662, 0.1664, 0.5482], ["Si", 0.3335, 0.5005, 0.5484], ["Si", 0.5001, 0.8339, 0.5487], ["Si", 0.5, 0.3337, 0.5487], ["Si", 0.6667, 0.667, 0.5488], ["Si", 0.8327, 0.9999, 0.5488], ["Si", 0.6667, 0.167, 0.5488], ["Si", 0.8332, 0.4999, 0.5489], ["Si", 0.9996, 0.8329, 0.5488], ["Si", 0.9992, 0.3337, 0.5487], ["C", 0.1667, 0.5, 0.5347], ["C", 0.3333, 0.8333, 0.5347], ["C", 0.1667, 1.0, 0.5347], ["C", 0.3333, 0.3333, 0.5347], ["C", 0.5, 0.6667, 0.5347], ["C", 0.5, 0.1667, 0.5347], ["C", 0.6667, 0.5, 0.5347], ["C", 0.8333, 0.8333, 0.5347], ["C", 0.6667, 1.0, 0.5347], ["C", 0.8333, 0.3333, 0.5347], ["C", 0.0, 0.6667, 0.5347], ["C", 0.0, 0.1667, 0.5347], ["Si", 0.1667, 0.5, 0.4929], ["Si", 0.3333, 0.8333, 0.4929], ["Si", 0.1667, 1.0, 0.4929], ["Si", 0.3333, 0.3333, 0.4929], ["Si", 0.5, 0.6667, 0.4929], ["Si", 0.5, 0.1667, 0.4929], ["Si", 0.6667, 0.5, 0.4929], ["Si", 0.8333, 0.8333, 0.4929], ["Si", 0.6667, 1.0, 0.4929], ["Si", 0.8333, 0.3333, 0.4929], ["Si", 0.0, 0.6667, 0.4929], ["Si", 0.0, 0.1667, 0.4929], ["C", 0.1667, 0.6667, 0.479], ["C", 0.3333, 0.0, 0.479], ["C", 0.1667, 0.1667, 0.479], ["C", 0.3333, 0.5, 0.479], ["C", 0.5, 0.8333, 0.479], ["C", 0.5, 0.3333, 0.479], ["C", 0.6667, 0.6667, 0.479], ["C", 0.8333, 0.0, 0.479], ["C", 0.6667, 0.1667, 0.479], ["C", 0.8333, 0.5, 0.479], ["C", 0.0, 0.8333, 0.479], ["C", 0.0, 0.3333, 0.479], ["Si", 0.1667, 0.6667, 0.4374], ["Si", 0.3333, 0.0, 0.4374], ["Si", 0.1667, 0.1667, 0.4374], ["Si", 0.3333, 0.5, 0.4374], ["Si", 0.5, 0.8333, 0.4374], ["Si", 0.5, 0.3333, 0.4374], ["Si", 0.6667, 0.6667, 0.4374], ["Si", 0.8333, 0.0, 0.4374], ["Si", 0.6667, 0.1667, 0.4374], ["Si", 0.8333, 0.5, 0.4374], ["Si", 0.0, 0.8333, 0.4374], ["Si", 0.0, 0.3333, 0.4374], ["C", 1.0, 0.5, 0.4237], ["C", 0.1667, 0.8333, 0.4237], ["C", 0.0, 0.0, 0.4237], ["C", 0.1667, 0.3333, 0.4237], ["C", 0.3333, 0.6667, 0.4237], ["C", 0.3333, 0.1667, 0.4237], ["C", 0.5, 0.5, 0.4237], ["C", 0.6667, 0.8333, 0.4237], ["C", 0.5, 1.0, 0.4237], ["C", 0.6667, 0.3333, 0.4237], ["C", 0.8333, 0.6667, 0.4237], ["C", 0.8333, 0.1667, 0.4237], ["Si", 1.0, 0.5, 0.382], ["Si", 0.1667, 0.8333, 0.382], ["Si", 0.0, 0.0, 0.382], ["Si", 0.1667, 0.3333, 0.382], ["Si", 0.3333, 0.6667, 0.382], ["Si", 0.3333, 0.1667, 0.382], ["Si", 0.5, 0.5, 0.382], ["Si", 0.6667, 0.8333, 0.382], ["Si", 0.5, 1.0, 0.382], ["Si", 0.6667, 0.3333, 0.382], ["Si", 0.8333, 0.6667, 0.382], ["Si", 0.8333, 0.1667, 0.382], ["C", 0.1667, 0.6667, 0.3681], ["C", 0.3333, 0.0, 0.3681], ["C", 0.1667, 0.1667, 0.3681], ["C", 0.3333, 0.5, 0.3681], ["C", 0.5, 0.8333, 0.3681], ["C", 0.5, 0.3333, 0.3681], ["C", 0.6667, 0.6667, 0.3681], ["C", 0.8333, 0.0, 0.3681], ["C", 0.6667, 0.1667, 0.3681], ["C", 0.8333, 0.5, 0.3681], ["C", 0.0, 0.8333, 0.3681], ["C", 0.0, 0.3333, 0.3681], ["H", 0.1667, 0.6667, 0.3445], ["H", 0.3333, 0.0, 0.3445], ["H", 0.1667, 0.1667, 0.3445], ["H", 0.3333, 0.5, 0.3445], ["H", 0.5, 0.8333, 0.3445], ["H", 0.5, 0.3333, 0.3445], ["H", 0.6667, 0.6667, 0.3445], ["H", 0.8333, 0.0, 0.3445], ["H", 0.6667, 0.1667, 0.3445], ["H", 0.8333, 0.5, 0.3445], ["H", 0.0, 0.8333, 0.3445], ["H", 0.0, 0.3333, 0.3445], ["Si", 0.0049, 0.4983, 0.9983], ["Si", 0.1687, 0.8334, 0.9995], ["Si", 0.0003, 0.997, 0.0022], ["Si", 0.1659, 0.3288, 0.0017], ["Si", 0.3353, 0.6662, 0.9974], ["Si", 0.33, 0.1645, 0.0004], ["Si", 0.501, 0.4964, 0.9993], ["Si", 0.665, 0.8314, 0.9995], ["Si", 0.4999, 0.0008, 0.9984], ["Si", 0.6682, 0.3324, 0.9991], ["Si", 0.8382, 0.6673, 0.9996], ["Si", 0.8364, 0.1661, 0.9996], ["C", 0.1694, 0.6657, 0.0123], ["C", 0.3347, 0.999, 0.0136], ["C", 0.1654, 0.1641, 0.0153], ["C", 0.3348, 0.4996, 0.0126], ["C", 0.4996, 0.833, 0.0122], ["C", 0.5015, 0.3319, 0.0135], ["C", 0.6689, 0.6661, 0.013], ["C", 0.8315, 0.9975, 0.0135], ["C", 0.6683, 0.1657, 0.0127], ["C", 0.8366, 0.4995, 0.0121], ["C", 0.0016, 0.8311, 0.0144], ["C", 0.0003, 0.3325, 0.0142], ["Si", 0.1673, 0.6662, 0.0547], ["Si", 0.3337, 0.9996, 0.0551], ["Si", 0.1665, 0.1662, 0.0561], ["Si", 0.3337, 0.5004, 0.0549], ["Si", 0.4993, 0.8332, 0.0548], ["Si", 0.5004, 0.3331, 0.0551], ["Si", 0.6673, 0.6667, 0.0551], ["Si", 0.8324, 0.9996, 0.0554], ["Si", 0.6667, 0.1663, 0.0549], ["Si", 0.8341, 0.4999, 0.0548], ["Si", 0.0002, 0.8326, 0.0557], ["Si", 0.9996, 0.3333, 0.0555], ["C", 0.1667, 0.5, 0.0692], ["C", 0.3333, 0.8333, 0.0692], ["C", 0.1667, 1.0, 0.0692], ["C", 0.3333, 0.3333, 0.0692], ["C", 0.5, 0.6667, 0.0692], ["C", 0.5, 0.1667, 0.0692], ["C", 0.6667, 0.5, 0.0692], ["C", 0.8333, 0.8333, 0.0692], ["C", 0.6667, 1.0, 0.0692], ["C", 0.8333, 0.3333, 0.0692], ["C", 0.0, 0.6667, 0.0692], ["C", 0.0, 0.1667, 0.0692], ["Si", 0.1667, 0.5, 0.111], ["Si", 0.3333, 0.8333, 0.111], ["Si", 0.1667, 1.0, 0.111], ["Si", 0.3333, 0.3333, 0.111], ["Si", 0.5, 0.6667, 0.111], ["Si", 0.5, 0.1667, 0.111], ["Si", 0.6667, 0.5, 0.111], ["Si", 0.8333, 0.8333, 0.111], ["Si", 0.6667, 1.0, 0.111], ["Si", 0.8333, 0.3333, 0.111], ["Si", 0.0, 0.6667, 0.111], ["Si", 0.0, 0.1667, 0.111], ["C", 0.1667, 0.6667, 0.1249], ["C", 0.3333, 0.0, 0.1249], ["C", 0.1667, 0.1667, 0.1249], ["C", 0.3333, 0.5, 0.1249], ["C", 0.5, 0.8333, 0.1249], ["C", 0.5, 0.3333, 0.1249], ["C", 0.6667, 0.6667, 0.1249], ["C", 0.8333, 0.0, 0.1249], ["C", 0.6667, 0.1667, 0.1249], ["C", 0.8333, 0.5, 0.1249], ["C", 0.0, 0.8333, 0.1249], ["C", 0.0, 0.3333, 0.1249], ["Si", 0.1667, 0.6667, 0.1665], ["Si", 0.3333, 0.0, 0.1665], ["Si", 0.1667, 0.1667, 0.1665], ["Si", 0.3333, 0.5, 0.1665], ["Si", 0.5, 0.8333, 0.1665], ["Si", 0.5, 0.3333, 0.1665], ["Si", 0.6667, 0.6667, 0.1665], ["Si", 0.8333, 0.0, 0.1665], ["Si", 0.6667, 0.1667, 0.1665], ["Si", 0.8333, 0.5, 0.1665], ["Si", 0.0, 0.8333, 0.1665], ["Si", 0.0, 0.3333, 0.1665], ["C", 1.0, 0.5, 0.1802], ["C", 0.1667, 0.8333, 0.1802], ["C", 0.0, 0.0, 0.1802], ["C", 0.1667, 0.3333, 0.1802], ["C", 0.3333, 0.6667, 0.1802], ["C", 0.3333, 0.1667, 0.1802], ["C", 0.5, 0.5, 0.1802], ["C", 0.6667, 0.8333, 0.1802], ["C", 0.5, 1.0, 0.1802], ["C", 0.6667, 0.3333, 0.1802], ["C", 0.8333, 0.6667, 0.1802], ["C", 0.8333, 0.1667, 0.1802], ["Si", 1.0, 0.5, 0.2219], ["Si", 0.1667, 0.8333, 0.2219], ["Si", 0.0, 0.0, 0.2219], ["Si", 0.1667, 0.3333, 0.2219], ["Si", 0.3333, 0.6667, 0.2219], ["Si", 0.3333, 0.1667, 0.2219], ["Si", 0.5, 0.5, 0.2219], ["Si", 0.6667, 0.8333, 0.2219], ["Si", 0.5, 1.0, 0.2219], ["Si", 0.6667, 0.3333, 0.2219], ["Si", 0.8333, 0.6667, 0.2219], ["Si", 0.8333, 0.1667, 0.2219], ["C", 0.1667, 0.6667, 0.2358], ["C", 0.3333, 0.0, 0.2358], ["C", 0.1667, 0.1667, 0.2358], ["C", 0.3333, 0.5, 0.2358], ["C", 0.5, 0.8333, 0.2358], ["C", 0.5, 0.3333, 0.2358], ["C", 0.6667, 0.6667, 0.2358], ["C", 0.8333, 0.0, 0.2358], ["C", 0.6667, 0.1667, 0.2358], ["C", 0.8333, 0.5, 0.2358], ["C", 0.0, 0.8333, 0.2358], ["C", 0.0, 0.3333, 0.2358], ["H", 0.1667, 0.6667, 0.2594], ["H", 0.3333, 0.0, 0.2594], ["H", 0.1667, 0.1667, 0.2594], ["H", 0.3333, 0.5, 0.2594], ["H", 0.5, 0.8333, 0.2594], ["H", 0.5, 0.3333, 0.2594], ["H", 0.6667, 0.6667, 0.2594], ["H", 0.8333, 0.0, 0.2594], ["H", 0.6667, 0.1667, 0.2594], ["H", 0.8333, 0.5, 0.2594], ["H", 0.0, 0.8333, 0.2594], ["H", 0.0, 0.3333, 0.2594], ["O", 0.1498, 0.8241, 0.6412], ["Zn", 0.4517, 0.8756, 0.7768], ["O", 0.8247, 0.3199, 0.8998], ["O", 0.0462, 0.2302, 0.792], ["O", 0.1692, 0.6905, 0.7024], ["O", 0.1455, 0.3278, 0.9099], ["O", 0.6243, 0.6607, 0.6974], ["O", 0.6663, 0.3341, 0.6418], ["O", 0.0014, 0.8368, 0.6917], ["O", 0.3182, 0.8189, 0.8481], ["O", 0.8193, 0.5013, 0.6893], ["O", 0.1558, 0.3169, 0.9658], ["O", 0.3947, 0.3649, 0.8581], ["Hf", 0.0111, 0.1505, 0.9382], ["O", 0.7726, 0.05, 0.8531], ["Zn", 0.8385, 0.337, 0.9426], ["O", 0.9522, 0.362, 0.7041], ["O", 0.6614, 0.8317, 0.6417], ["Hf", 0.9437, 0.2611, 0.8712], ["O", 0.0589, 0.93, 0.7513], ["O", 0.6132, 0.759, 0.8431], ["Zn", 0.046, 0.0816, 0.8192], ["O", 0.2506, 0.7305, 0.7867], ["O", 0.5045, 0.0078, 0.6405], ["Zn", 0.413, 0.1862, 0.839], ["Zn", 0.9219, 0.733, 0.7534], ["Hf", 0.2489, 0.0421, 0.7731], ["Zn", 0.5025, 0.8553, 0.9381], ["O", 0.826, 0.6549, 0.6415], ["O", 0.0748, 0.7899, 0.896], ["O", 0.742, 0.67, 0.774], ["Hf", 0.8104, 0.1368, 0.8003], ["Hf", 0.7582, 0.8854, 0.8836], ["O", 0.8652, 0.2968, 0.8312], ["Hf", 0.7622, 0.763, 0.8165], ["O", 0.1187, 0.4697, 0.8585], ["O", 0.3728, 0.9784, 0.752], ["Zn", 0.8432, 0.995, 0.6606], ["O", 0.2534, 0.0585, 0.8655], ["Hf", 0.2946, 0.328, 0.6687], ["O", 0.3189, 0.1631, 0.9653], ["Zn", 0.3304, 0.8878, 0.7104], ["O", 0.8519, 0.1691, 0.9629], ["Hf", 0.6703, 0.6647, 0.9399], ["O", 0.8482, 0.8399, 0.9184], ["O", 0.4634, 0.4953, 0.7656], ["Zn", 0.1447, 0.6398, 0.7521], ["Hf", 0.7969, 0.362, 0.7385], ["O", 0.0014, 0.0007, 0.6399], ["Zn", 0.6301, 0.2583, 0.8914], ["O", 0.8416, 0.9629, 0.8016], ["Hf", 0.2695, 0.2179, 0.8915], ["O", 0.3413, 0.6681, 0.9602], ["O", 0.4859, 0.3464, 0.6858], ["Zn", 0.0183, 0.0061, 0.7159], ["O", 0.1593, 0.8337, 0.9637], ["O", 0.8353, 0.1697, 0.6413], ["O", 0.5486, 0.1377, 0.8576], ["O", 0.1805, 0.4795, 0.746], ["Hf", 0.0374, 0.8568, 0.934], ["O", 0.8819, 0.0908, 0.9027], ["O", 0.5905, 0.8502, 0.7521], ["O", 0.6811, 0.5317, 0.8258], ["Zn", 0.1603, 0.0047, 0.6661], ["Hf", 0.6587, 0.528, 0.6719], ["O", 0.2809, 0.5049, 0.8087], ["Hf", 0.485, 0.7125, 0.6709], ["O", 0.4246, 0.2314, 0.7985], ["O", 0.6514, 0.8189, 0.9622], ["O", 0.1675, 0.3369, 0.6384], ["O", 0.3438, 0.6763, 0.6397], ["Hf", 0.5437, 0.9546, 0.8517], ["O", 0.0238, 0.6538, 0.8311], ["Zn", 0.1916, 0.4867, 0.9421], ["O", 0.1527, 0.171, 0.6923], ["Hf", 0.2394, 0.3784, 0.7719], ["O", 0.4998, 0.0058, 0.9617], ["O", 0.5001, 0.8672, 0.6973], ["O", 0.3343, 0.0523, 0.6937], ["O", 0.5714, 0.8895, 0.8958], ["Zn", 0.155, 0.4907, 0.7035], ["Hf", 0.1035, 0.8505, 0.8547], ["Zn", 0.8494, 0.4699, 0.8222], ["O", 0.671, 0.328, 0.9625], ["O", 0.2681, 0.214, 0.7515], ["Hf", 0.8282, 0.3183, 0.6689], ["O", 0.0131, 0.4888, 0.9618], ["Hf", 0.6777, 0.0119, 0.7222], ["O", 0.331, 0.515, 0.6884], ["Zn", 0.4129, 0.2228, 0.7211], ["O", 0.8331, 0.9998, 0.7031], ["O", 0.5884, 0.9964, 0.8077], ["Zn", 0.5644, 0.5503, 0.8602], ["Zn", 0.4798, 0.1783, 0.9462], ["O", 0.9005, 0.8385, 0.852], ["O", 0.9846, 0.4962, 0.6423], ["O", 0.5008, 0.5122, 0.6409], ["Zn", 0.5878, 0.6704, 0.7427], ["O", 0.9953, 0.9919, 0.9662], ["O", 0.5161, 0.5055, 0.9632], ["Zn", 0.2342, 0.385, 0.8428], ["O", 0.7657, 0.3862, 0.7842], ["O", 0.8454, 0.6792, 0.9622], ["Hf", 0.0186, 0.6842, 0.6734], ["O", 0.6033, 0.3506, 0.7411], ["Zn", 0.4816, 0.1428, 0.6634], ["Hf", 0.5922, 0.4216, 0.783], ["O", 0.1439, 0.9701, 0.8121], ["O", 0.7761, 0.1676, 0.7561], ["O", 0.0895, 0.1901, 0.8565], ["O", 0.1284, 0.0629, 0.9181], ["O", 0.6163, 0.6455, 0.8976], ["O", 0.9456, 0.5733, 0.7451], ["Hf", 0.2017, 0.6322, 0.8272], ["O", 0.6778, 0.1896, 0.7007], ["O", 0.3247, 0.1766, 0.6399], ["O", 0.464, 0.2531, 0.9078]]}, "definitions": "The barrier for holes is the channel's valence edge less the insulator's, and that for electrons is the insulator's conduction edge less the channel's. By our own rule, the glass's valence edge passes over one filled level for every 20 anions, which in oxides usually puts it 0.2 to 0.7 eV under the highest, and with nitrogen can put it further. Its conduction edge passes over up to as many empty levels that are spread over fewer than ten atoms.", "run_times": ["r²SCAN and HSE06 on the channel's crystal (8 atoms): 8 s on 16 vCPUs (Intel Xeon).", "melt, quench and vibrations of the glass with PET-MAD, 6 runs (115 atoms): 2,592 to 3,859 s each on 4 vCPUs (AMD EPYC).", "r²SCAN relaxation of the glass in the DFT code, 6 runs (115 atoms): 152 to 586 s each on 16 vCPUs (AMD EPYC, Intel Xeon).", "levels of the glass in the DFT code, once with HSE06 and twice with dielectric-dependent PBE0, 6 runs (115 atoms): 566 to 1,072 s each on 16 vCPUs (AMD EPYC, Intel Xeon).", "melt and quench of the insulator on the channel with PET-MAD, 10 runs (285 atoms): 854 to 1,776 s each on 16 vCPUs (AMD EPYC, Intel Xeon).", "r²SCAN relaxation of the stack in the DFT code, 10 runs (381 atoms): 291 to 664 s each on 16 vCPUs (Intel Xeon)."]}